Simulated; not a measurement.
{"formula": "Cs4CdSb2Cl12", "space_group": "R-3m", "property": "Mössbauer parameters", "of": {"nucleus": "121Sb"}, "method": {"name": "r²SCAN+rVV10", "program": "dft", "known_error": "In our tests its isomer shifts missed 16 measured ones by 0.5 mm/s on average, and its quadrupole couplings missed 83 measured ones of various elements, three of them Sb's, by 10% in the median."}, "notes": ["The parameters are for atoms at rest. Velocities are for the γ ray of 37.13 keV. The coupling is eQVzz, for the ground level's tabulated quadrupole moment Q of −543 mb (Stone, IAEA, INDC(NDS)-0833, 2021).", "The isomer shift is against InSb, from the density at the nucleus by a straight line that is fitted to the measured shifts of 16 sites. In our tests that line put InSb itself at +0.47 mm/s, and not at zero. How well it ranks similar crystals hasn't been tested.", "Spin–orbit coupling is left out, which can move the gradients at and beside Sb. In our tests it moved some heavy elements' by next to nothing, and Bi's in Bi₂Se₃ by over half.", "The remaining notes are on the crystal's structure and ground state.", "The gap of a halide in r²SCAN+rVV10 is typically 25 to 35% too narrow, by our tests."], "structure": {"cell": {"a": 7.505, "c": 36.646}, "sites": [["Cs", "6c", 0, 0, 0.1237], ["Cs", "6c", 0, 0, 0.3744], ["Cd", "3a", 0, 0, 0], ["Sb", "6c", 0, 0, 0.2446], ["Cl", "18h", 0.1601, 0.8399, 0.2071], ["Cl", "18h", 0.1621, 0.8379, 0.9586]], "relaxed_in": "r²SCAN+rVV10", "starting_structure": "a calculated one from the Open Quantum Materials Database"}, "values": {"sites": {"Sb": {"isomer_shift_mm_per_s": -9.42, "quadrupole_coupling_mm_per_s": 3.31, "Vzz_1e21_V_per_m2": -7.56, "asymmetry": 0, "Vzz_axis": "along c"}}}, "ground_state": {"method": "r²SCAN+rVV10", "program": "dft", "energy_above_hull_meV_per_atom": 0, "magnetic_order": "none"}, "notes_on_the_results": {"notes": ["By Löwdin's projections, Sb's valence shell holds 1.91 s and 1.97 p electrons, of which the p orbital along the axis of Vzz holds 0.70 electrons, and the two across it 0.63 each on average. These counts move charge from anions to cations, so they compare only between sites with like neighbours, and to about 0.03 electron. In our tests an imbalance of under 0.2 electron followed the gradient poorly. In a few test crystals an s electron was worth about −19 mm/s of shift, and a p electron +1."]}, "run_times": {"this_property": ["r²SCAN+rVV10 single point with electric field gradients (19 atoms, 64 k-points): 22 s on 4 vCPUs (AMD EPYC).", "r²SCAN+rVV10 single point (19 atoms, 64 k-points): 26 s on 4 vCPUs (AMD EPYC).", "Together these used 3.2 vCPU-minutes."]}}